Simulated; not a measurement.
{"formula": "Cu2ZnSiSe3S", "space_group": "Cm", "property": "band gap under pressure", "method": {"name": "r²SCAN, from cells of slightly less and more volume with the shape and atoms relaxed, at 0 K", "program": "dft", "known_error": "In our tests of r²SCAN on nine mostly stiff crystals without moments, the gap's dE/d ln V was on average 1.0 eV from the measured one and its dE/dP 7 meV per GPa, though a soft crystal's error per GPa can be many times that."}, "notes": ["The remaining notes are on the crystal's structure and ground state.", "r²SCAN puts Cu's and Ag's filled d levels too high, so such a compound's gap is typically 0.6 to 1.1 eV too narrow, and can close."], "structure": {"cell": {"a": 7.674, "b": 7.729, "c": 6.656, "beta": 124.82}, "sites": [["Cu", "4b", 0, 0.235, 0], ["Zn", "2a", 0.4854, 0, 0.4802], ["Si", "2a", 0.9984, 0, 0.4817], ["Se", "2a", 0.6321, 0, 0.2303], ["Se", "4b", 0.1197, 0.2372, 0.736], ["S", "2a", 0.1079, 0, 0.2447]], "relaxed_in": "r²SCAN", "starting_structure": "a calculated one from the Open Quantum Materials Database"}, "values": {"gap_slope_with_pressure_meV_per_GPa": 59.2, "gap_slope_with_log_volume_eV": -4.47, "least_direct_gap_slope_with_log_volume_eV": -4.47, "hydrostatic_bulk_modulus_GPa": 75.6}, "ground_state": {"method": "r²SCAN", "program": "dft", "energy_above_hull_meV_per_atom": 10, "band_gap_eV": 1.01, "magnetic_order": "none"}, "notes_on_the_results": {"notes": ["With 2% less and more volume (steps of 0.02 in ln V), and the shape and atoms relaxed, the pressure changes by +1.59 and −1.44 GPa, which is a bulk modulus of 75.6 GPa. Each 1% of volume changes a by 0.34%, b by 0.32% and c by 0.33%, and the angles too.", "The r²SCAN gap changes by +91 meV when squeezed and by −88 meV when stretched, so dE/d ln V is −4.47 eV and dE/dP is 59.2 meV per GPa.", "The gap stays direct, so the least direct gap has nearly the same slope."]}, "run_times": {"this_property": ["r²SCAN relaxation in a fixed cell, 7 runs (8 atoms, 245 k-points): from 12 s (1 step) to 35 s (6 steps) on 16 vCPUs (AMD EPYC), summing to 2.4 min.", "r²SCAN single point with band energies, 3 runs (8 atoms, bands at 44 k-points): from 18 s (60 k-points) to 27 s (128 k-points) on 4 vCPUs (AMD EPYC), summing to 64 s.", "Together these used 43 vCPU-minutes."]}}